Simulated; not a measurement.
{"series": "A radical breaks one of a surface atom's bonds (the etchant: X; the surface: Si₀.₅Ge₀.₅(100)-(2×1), with one X on each dimer atom; the site: atom 53, (*Ge)₂SiX₂; the bond: to *Ge (a back bond); the atom's end groups: X₂; the atom's bonds to the solid: 2; the atom that the radical attacks: the reacting one; the earlier steps: 1 × X₂)", "what_changes": "the halogen X", "about": "These values are gathered from the members' own records, and the series may have further members that aren't given here. A pair of members is compared in the methods that have both. The methods disagree on it if two put it in opposite orders, each by more than any stated margin, and it's otherwise too close to tell if one is within that margin. Signs are counted likewise. A percentage is null where the mean size is within the margin. Agreement between methods doesn't show that they're right.", "quantities": [{"quantity": "the largest rise on the whole way from the reactants to the products, any desorption included, in eV", "methods_and_checks": [{"for": ["F"], "about": "Plane-wave PAW DFT on slabs in the DFT code, with no zero-point terms. A learned potential proposed the structures, r²SCAN+rVV10 converged them, and any other method is a single point on those. For five abstractions of H from silanes and germane by H or Br atoms in the gas, whose measured activation energies are 0.03 to 0.22 eV, r²SCAN+rVV10 and HSE06-D3(BJ) gave no barrier, and CCSD(T) on r²SCAN+rVV10's paths was 67% too low, so all missed our mark. The highest step of one atom's removal didn't predict the measured activation energies of eight whole etches of Si and SiO₂, and missed our mark. Three of those, all by halogens or their atoms, had a stage for which no path to a stable product was found, and the other five were off by 0.8 eV on average (about 80%). RPBE has no dispersion term, so can put a state that dispersion binds, as it does a large adsorbed molecule, far too high. The methods' agreement is therefore also counted without it."}, {"for": ["Cl"], "about": "Plane-wave PAW DFT on slabs in the DFT code, with no zero-point terms. A learned potential proposed the structures, r²SCAN+rVV10 converged them, and any other method is a single point on those. For five abstractions of H from silanes and germane by H or Br atoms in the gas, whose measured activation energies are 0.03 to 0.22 eV, r²SCAN+rVV10 and HSE06-D3(BJ) gave no barrier, and CCSD(T) on r²SCAN+rVV10's paths was 67% too low, so all missed our mark. The highest step of one atom's removal didn't predict the measured activation energies of eight whole etches of Si and SiO₂, and missed our mark. Three of those, all by halogens or their atoms, had a stage for which no path to a stable product was found, and the other five were off by 0.8 eV on average (about 80%). RPBE has no dispersion term, so can put a state that dispersion binds, as it does a large adsorbed molecule, far too high. The methods' agreement is therefore also counted without it. A value “on a cluster” is a hybrid's on the slab, corrected to the named method on a cluster that is cut from it, and so isn't independent of that hybrid's."}], "members": [{"member": "F", "note": "No saddle was found. Its own record lists a doubt. A search for the etchant's first reaction there has a record of its own. Its path was found by leading the etchant in along one line, and a free one may react elsewhere first.", "r²SCAN+rVV10": 0.0}, {"member": "Cl", "note": "Its own record lists a doubt. Its saddle is very loose, or another motion's. Its path starts after some of the surface's atoms have changed their bonds, whose barrier wasn't calculated. Its layer is crowded, and the value includes that strain or its relief.", "r²SCAN+rVV10": 0.02, "HSE06-D3(BJ)": 0.02, "rev-vdW-DF2": 0.02, "RPBE": 0.16, "ωB97M-V on a cluster": -0.03}]}, {"quantity": "the reaction energy, in eV", "methods_and_checks": [{"for": ["F"], "about": "Plane-wave PAW DFT on slabs in the DFT code, with no zero-point terms. A learned potential proposed the structures, r²SCAN+rVV10 converged them, and any other method is a single point on those. For five abstractions of H from silanes and germane by H or Br atoms in the gas, whose measured activation energies are 0.03 to 0.22 eV, r²SCAN+rVV10 and HSE06-D3(BJ) gave no barrier, and CCSD(T) on r²SCAN+rVV10's paths was 67% too low, so all missed our mark. The highest step of one atom's removal didn't predict the measured activation energies of eight whole etches of Si and SiO₂, and missed our mark. Three of those, all by halogens or their atoms, had a stage for which no path to a stable product was found, and the other five were off by 0.8 eV on average (about 80%). RPBE has no dispersion term, so can put a state that dispersion binds, as it does a large adsorbed molecule, far too high. The methods' agreement is therefore also counted without it."}, {"for": ["Cl"], "about": "Plane-wave PAW DFT on slabs in the DFT code, with no zero-point terms. A learned potential proposed the structures, r²SCAN+rVV10 converged them, and any other method is a single point on those. For five abstractions of H from silanes and germane by H or Br atoms in the gas, whose measured activation energies are 0.03 to 0.22 eV, r²SCAN+rVV10 and HSE06-D3(BJ) gave no barrier, and CCSD(T) on r²SCAN+rVV10's paths was 67% too low, so all missed our mark. The highest step of one atom's removal didn't predict the measured activation energies of eight whole etches of Si and SiO₂, and missed our mark. Three of those, all by halogens or their atoms, had a stage for which no path to a stable product was found, and the other five were off by 0.8 eV on average (about 80%). RPBE has no dispersion term, so can put a state that dispersion binds, as it does a large adsorbed molecule, far too high. The methods' agreement is therefore also counted without it. A value “on a cluster” is a hybrid's on the slab, corrected to the named method on a cluster that is cut from it, and so isn't independent of that hybrid's."}], "members": [{"member": "F", "note": "Its own record lists a doubt. A search for the etchant's first reaction there has a record of its own.", "r²SCAN+rVV10": -4.18, "HSE06-D3(BJ)": -3.9, "rev-vdW-DF2": -4.45, "RPBE": -4.01}, {"member": "Cl", "note": "Its own record lists a doubt. Its path starts after some of the surface's atoms have changed their bonds, whose barrier wasn't calculated. Its layer is crowded, and the value includes that strain or its relief.", "r²SCAN+rVV10": -2.75, "HSE06-D3(BJ)": -2.67, "rev-vdW-DF2": -2.64, "RPBE": -2.13, "ωB97M-V on a cluster": -2.77}], "agreement": {"margin": 0.03, "all methods but RPBE and ωB97M-V on a cluster": {"on_each_member's_sign": {"agree": 2, "disagree": 0}, "on_each_pair's_order": {"agree": 1, "disagree": 0}}, "all methods": {"on_each_member's_sign": {"agree": 2, "disagree": 0}, "on_each_pair's_order": {"agree": 1, "disagree": 0}}, "HSE06-D3(BJ) against r²SCAN+rVV10": {"on_each_member's_sign": {"agree": 2, "disagree": 0}, "on_each_pair's_order": {"agree": 1, "disagree": 0}, "mean_difference": 0.18, "mean_absolute_difference_as_percent_of_the_mean_size": 5.2, "mean_absolute_difference_in_changes_between_members_as_percent_of_their_mean_size": 14.0}, "rev-vdW-DF2 against r²SCAN+rVV10": {"on_each_member's_sign": {"agree": 2, "disagree": 0}, "on_each_pair's_order": {"agree": 1, "disagree": 0}, "mean_difference": -0.08, "mean_absolute_difference_as_percent_of_the_mean_size": 5.5, "mean_absolute_difference_in_changes_between_members_as_percent_of_their_mean_size": 26.6}, "RPBE against r²SCAN+rVV10": {"on_each_member's_sign": {"agree": 2, "disagree": 0}, "on_each_pair's_order": {"agree": 1, "disagree": 0}, "mean_difference": 0.395, "mean_absolute_difference_as_percent_of_the_mean_size": 11.4, "mean_absolute_difference_in_changes_between_members_as_percent_of_their_mean_size": 31.5}}}]}